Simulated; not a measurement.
{"formula": "Al2CrS4", "space_group": "P-1", "property": "band gap", "method": {"name": "HSE06, without phonons or spin–orbit coupling", "program": "dft", "known_error": "In our tests on 44 magnetic insulators of 3d metals, HSE06 missed the measured gap, mostly an edge of absorption, by 0.7 eV on average, and was usually too wide."}, "notes": ["Whether the gap is direct is judged in the zone of the magnetic cell, which is twice as large as the crystal's primitive cell and folds its bands.", "HSE06 can open a false gap in a magnetic chalcogenide, pnictide or intermetallic compound of V, Cr, Fe, Co or Ni that is really a metal, or make a real gap far too wide: in one of our tests three times the measured one.", "The remaining notes are on the crystal's structure and ground state.", "r²SCAN can choose the wrong magnetic order, or give one to a crystal that really has none."], "caution": "The crystal's structure or ground state is in some doubt; see the notes after the results.", "values": {"band_gap_eV": 2.11, "gap_type": "indirect", "least_direct_gap_eV": 2.46}, "structure": {"cell": {"a": 3.529, "b": 5.975, "c": 6.686, "alpha": 64.12, "beta": 78.97, "gamma": 88.15}, "sites": [["Al", "2i", 0.2506, 0.2504, 0.4719], ["Cr", "1a", 0, 0, 0], ["S", "2i", 0.1648, 0.8117, 0.7391], ["S", "2i", 0.3313, 0.6956, 0.2869]], "relaxed_in": "r²SCAN", "starting_structure": "a calculated one from the Alexandria database"}, "ground_state": {"method": "r²SCAN", "program": "dft", "energy_above_hull_meV_per_atom": 45, "band_gap_eV": 0.58, "magnetic_order": "antiferromagnetic"}, "notes_on_the_results": {"notes": ["The remaining notes are on the crystal's structure and ground state.", "The crystal's relaxation began in space group C2/m with 7 atoms in the primitive cell, and didn't keep that symmetry.", "Another structure of this formula, one from the Materials Project in space group Imma, lies 11 meV per atom below the crystal.", "Against the structure on which the magnetic orders were first compared, the lowest one's relaxation strains the crystal by up to 6.0% and shifts atoms by up to 0.12 Å."]}, "run_times": {"this_property": ["HSE06 single point with band energies (14 atoms, 36 k-points, bands at 10 k-points, spin-polarised): 26 s on 16 vCPUs (AMD EPYC)."]}}